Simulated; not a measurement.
{"material": "amorphous Si₀.₇Y₀.₃O₁.₁₃N₀.₄₈ on GaN", "family": "amorphous insulators on GaN and silicon carbide", "design": {"channel": "GaN", "host": "Si", "guest": "Y", "share": 0.3, "nitrogen": 0.3}, "what": "one periodic stack of amorphous Si₀.₇Y₀.₃O₁.₁₃N₀.₄₈ and GaN(0001), with two interfaces", "formula": "Ga120Y14H18N146O57Si33", "method": "Quenched from the melt with the learned potential PET-MAD, and partly relaxed in r²SCAN with the channel's inner planes held. The barriers use this stack's line-up, HSE06 edges for the channel, and dielectric-dependent PBE0 edges for the vibrating glass. The channel is two mirrored halves, whose backs are capped with hydrogen and face each other across a gap.", "check_against_measurements": {"summary": "Barriers for holes were compared with 18 photoemission values from three groups, mostly of simple oxides on GaN. A change of insulator within one group's values was 0.63 eV off, against 1.03 eV for predicting no change, but among the metal oxides alone it was hardly better than predicting no change. Barriers for electrons failed the same check (1.6 eV off, no better than no change), and oxynitrides, the interface's own dipole and the other properties are unchecked.", "properties": {"barrier for holes": {"bar": "missed, with an error in a change of 0.63 eV, where 0.5 was allowed and predicting no change gives 1.03", "least_change_taken_as_resolved": "0.65 eV"}}, "failed": {"barrier for electrons": "an error in a change of 1.63 eV, against a bar of 0.50 and 1.60 for predicting no change"}}, "known_limit": "Against 12 measured cases on GaN and SiC, ten of this method's conduction edges were within about 0.8 eV, as often high as low. MgO's was about 3 eV too low, and that of an oxide of Al and Ti 1.5 eV too high. So a change in the barrier for electrons between insulators was no better than predicting none.", "caveats": ["By our own rule, a cell is partly crystallised if its cations' strongest Bragg peak is over half a perfect crystal's. Glassy ones have 0.15 to 0.4 of it, and some lie between.", "The hybrid's gaps of these glasses can miss those of real films by about 2 eV either way. Silica's is 9.9 eV against a measured 8.9 (Afanas'ev and Stesmans, 2000), and MgO's barriers on GaN are 2.3 eV for holes and 0.1 for electrons, against a measured 1.2 and 2.8 (Supardan and colleagues, 2019)."], "against_photoemission": "This very pair wasn't compared. In the check's SiO₂ on GaN, the barrier for holes is within 0.1 eV of the median of 2 series of measurements (whose values span 1.2 eV). Nitrogen moves the valence edge, and this design may miss by another amount.", "quench_ps": 13.8, "partly_crystallised": false, "strongest_bragg_peak_of_the_cations": 0.215, "barriers_ev": {"electrons": 3.162, "holes": -0.063}, "r2scan_gap_at_one_k_point_ev": 1.084, "largest_force_left_ev_angstrom": 0.07, "structure_from_learned_potential": {"lattice_angstrom": [[9.567, 5.524, 0.0], [-9.567, 5.524, 0.0], [0.0, 0.0, 46.798]], "sites_fractional": [["Ga", 0.999, 0.4943, 0.6], ["Ga", 0.176, 0.8275, 0.5994], ["Ga", 0.0011, 0.9959, 0.6005], ["Ga", 0.163, 0.3299, 0.5983], ["Ga", 0.3348, 0.6638, 0.6017], ["Ga", 0.3258, 0.1502, 0.6011], ["Ga", 0.4967, 0.491, 0.5988], ["Ga", 0.6671, 0.8244, 0.5982], ["Ga", 0.5022, 0.9975, 0.5955], ["Ga", 0.6662, 0.3299, 0.5997], ["Ga", 0.8333, 0.6577, 0.6001], ["Ga", 0.8332, 0.1636, 0.5963], ["N", 0.1671, 0.6573, 0.5862], ["N", 0.3353, 0.9961, 0.5838], ["N", 0.1661, 0.1622, 0.5866], ["N", 0.332, 0.4956, 0.5859], ["N", 0.5018, 0.8294, 0.5859], ["N", 0.4939, 0.3219, 0.5874], ["N", 0.6669, 0.6571, 0.5853], ["N", 0.8338, 0.9946, 0.5866], ["N", 0.668, 0.1651, 0.5844], ["N", 0.8328, 0.4943, 0.5852], ["N", 0.0036, 0.828, 0.5879], ["N", 0.9976, 0.3292, 0.5842], ["Ga", 0.1669, 0.665, 0.5444], ["Ga", 0.333, 0.0, 0.543], ["Ga", 0.1671, 0.1661, 0.5444], ["Ga", 0.3332, 0.5, 0.5442], ["Ga", 0.4994, 0.8319, 0.5438], ["Ga", 0.4989, 0.3313, 0.5447], ["Ga", 0.667, 0.6647, 0.5438], ["Ga", 0.8339, 0.9991, 0.5439], ["Ga", 0.667, 0.1674, 0.543], ["Ga", 0.8337, 0.4995, 0.544], ["Ga", 0.0006, 0.8322, 0.5448], ["Ga", 0.0001, 0.334, 0.5432], ["N", 0.0, 0.5, 0.5304], ["N", 0.1667, 0.8333, 0.5304], ["N", 0.0, 0.0, 0.5304], ["N", 0.1667, 0.3333, 0.5304], ["N", 0.3333, 0.6667, 0.5304], ["N", 0.3333, 0.1667, 0.5304], ["N", 0.5, 0.5, 0.5304], ["N", 0.6667, 0.8333, 0.5304], ["N", 0.5, 0.0, 0.5304], ["N", 0.6667, 0.3333, 0.5304], ["N", 0.8333, 0.6667, 0.5304], ["N", 0.8333, 0.1667, 0.5304], ["Ga", 0.0, 0.5, 0.4886], ["Ga", 0.1667, 0.8333, 0.4886], ["Ga", 0.0, 0.0, 0.4886], ["Ga", 0.1667, 0.3333, 0.4886], ["Ga", 0.3333, 0.6667, 0.4886], ["Ga", 0.3333, 0.1667, 0.4886], ["Ga", 0.5, 0.5, 0.4886], ["Ga", 0.6667, 0.8333, 0.4886], ["Ga", 0.5, 0.0, 0.4886], ["Ga", 0.6667, 0.3333, 0.4886], ["Ga", 0.8333, 0.6667, 0.4886], ["Ga", 0.8333, 0.1667, 0.4886], ["N", 0.1667, 0.6667, 0.4749], ["N", 0.3333, 1.0, 0.4749], ["N", 0.1667, 0.1667, 0.4749], ["N", 0.3333, 0.5, 0.4749], ["N", 0.5, 0.8333, 0.4749], ["N", 0.5, 0.3333, 0.4749], ["N", 0.6667, 0.6667, 0.4749], ["N", 0.8333, 1.0, 0.4749], ["N", 0.6667, 0.1667, 0.4749], ["N", 0.8333, 0.5, 0.4749], ["N", 0.0, 0.8333, 0.4749], ["N", 1.0, 0.3333, 0.4749], ["Ga", 0.1667, 0.6667, 0.4331], ["Ga", 0.3333, 1.0, 0.4331], ["Ga", 0.1667, 0.1667, 0.4331], ["Ga", 0.3333, 0.5, 0.4331], ["Ga", 0.5, 0.8333, 0.4331], ["Ga", 0.5, 0.3333, 0.4331], ["Ga", 0.6667, 0.6667, 0.4331], ["Ga", 0.8333, 1.0, 0.4331], ["Ga", 0.6667, 0.1667, 0.4331], ["Ga", 0.8333, 0.5, 0.4331], ["Ga", 0.0, 0.8333, 0.4331], ["Ga", 1.0, 0.3333, 0.4331], ["N", 0.0, 0.5, 0.4194], ["N", 0.1667, 0.8333, 0.4194], ["N", 0.0, 0.0, 0.4194], ["N", 0.1667, 0.3333, 0.4194], ["N", 0.3333, 0.6667, 0.4194], ["N", 0.3333, 0.1667, 0.4194], ["N", 0.5, 0.5, 0.4194], ["N", 0.6667, 0.8333, 0.4194], ["N", 0.5, 0.0, 0.4194], ["N", 0.6667, 0.3333, 0.4194], ["N", 0.8333, 0.6667, 0.4194], ["N", 0.8333, 0.1667, 0.4194], ["Ga", 0.0, 0.5, 0.3776], ["Ga", 0.1667, 0.8333, 0.3776], ["Ga", 0.0, 0.0, 0.3776], ["Ga", 0.1667, 0.3333, 0.3776], ["Ga", 0.3333, 0.6667, 0.3776], ["Ga", 0.3333, 0.1667, 0.3776], ["Ga", 0.5, 0.5, 0.3776], ["Ga", 0.6667, 0.8333, 0.3776], ["Ga", 0.5, 0.0, 0.3776], ["Ga", 0.6667, 0.3333, 0.3776], ["Ga", 0.8333, 0.6667, 0.3776], ["Ga", 0.8333, 0.1667, 0.3776], ["N", 0.1667, 0.6667, 0.3639], ["N", 0.3333, 1.0, 0.3639], ["N", 0.1667, 0.1667, 0.3639], ["N", 0.3333, 0.5, 0.3639], ["N", 0.5, 0.8333, 0.3639], ["N", 0.5, 0.3333, 0.3639], ["N", 0.6667, 0.6667, 0.3639], ["N", 0.8333, 1.0, 0.3639], ["N", 0.6667, 0.1667, 0.3639], ["N", 0.8333, 0.5, 0.3639], ["N", 0.0, 0.8333, 0.3639], ["N", 1.0, 0.3333, 0.3639], ["H", 0.3333, 1.0, 0.3421], ["H", 0.1667, 0.1667, 0.3421], ["H", 0.3333, 0.5, 0.3421], ["H", 0.5, 0.8333, 0.3421], ["H", 0.6667, 0.6667, 0.3421], ["H", 0.6667, 0.1667, 0.3421], ["H", 0.8333, 0.5, 0.3421], ["H", 0.0, 0.8333, 0.3421], ["H", 1.0, 0.3333, 0.3421], ["Ga", 0.0072, 0.5036, 0.9997], ["Ga", 0.1677, 0.8453, 0.9988], ["Ga", 0.9969, 0.0055, 0.9996], ["Ga", 0.1518, 0.3536, 0.9962], ["Ga", 0.3381, 0.6813, 0.9954], ["Ga", 0.3328, 0.1707, 0.0014], ["Ga", 0.4876, 0.4972, 0.0007], ["Ga", 0.6639, 0.8358, 0.0061], ["Ga", 0.5029, 0.0084, 0.0018], ["Ga", 0.6682, 0.3414, 0.0029], ["Ga", 0.8363, 0.6696, 0.0011], ["Ga", 0.8279, 0.1722, 0.0029], ["N", 0.1725, 0.6796, 0.0119], ["N", 0.3353, 0.0064, 0.0141], ["N", 0.1662, 0.1797, 0.0104], ["N", 0.3278, 0.5097, 0.0115], ["N", 0.4999, 0.8398, 0.0146], ["N", 0.4966, 0.3378, 0.0149], ["N", 0.6616, 0.6648, 0.0119], ["N", 0.829, 0.0043, 0.0142], ["N", 0.6651, 0.1743, 0.0155], ["N", 0.84, 0.5056, 0.0138], ["N", 0.9985, 0.8396, 0.0148], ["N", 0.9906, 0.3299, 0.017], ["Ga", 0.1682, 0.6689, 0.0542], ["Ga", 0.3329, 0.0001, 0.0558], ["Ga", 0.1664, 0.1693, 0.0541], ["Ga", 0.331, 0.5012, 0.0544], ["Ga", 0.4977, 0.8332, 0.0563], ["Ga", 0.4991, 0.3332, 0.0563], ["Ga", 0.6663, 0.665, 0.056], ["Ga", 0.8347, 0.002, 0.0565], ["Ga", 0.6667, 0.1673, 0.0567], ["Ga", 0.8358, 0.5008, 0.0557], ["Ga", 0.0009, 0.8344, 0.0556], ["Ga", 0.9998, 0.3331, 0.0569], ["N", 0.0, 0.5, 0.0692], ["N", 0.1667, 0.8333, 0.0692], ["N", 0.0, 0.0, 0.0692], ["N", 0.1667, 0.3333, 0.0692], ["N", 0.3333, 0.6667, 0.0692], ["N", 0.3333, 0.1667, 0.0692], ["N", 0.5, 0.5, 0.0692], ["N", 0.6667, 0.8333, 0.0692], ["N", 0.5, 0.0, 0.0692], ["N", 0.6667, 0.3333, 0.0692], ["N", 0.8333, 0.6667, 0.0692], ["N", 0.8333, 0.1667, 0.0692], ["Ga", 0.0, 0.5, 0.111], ["Ga", 0.1667, 0.8333, 0.111], ["Ga", 0.0, 0.0, 0.111], ["Ga", 0.1667, 0.3333, 0.111], ["Ga", 0.3333, 0.6667, 0.111], ["Ga", 0.3333, 0.1667, 0.111], ["Ga", 0.5, 0.5, 0.111], ["Ga", 0.6667, 0.8333, 0.111], ["Ga", 0.5, 0.0, 0.111], ["Ga", 0.6667, 0.3333, 0.111], ["Ga", 0.8333, 0.6667, 0.111], ["Ga", 0.8333, 0.1667, 0.111], ["N", 0.1667, 0.6667, 0.1247], ["N", 0.3333, 1.0, 0.1247], ["N", 0.1667, 0.1667, 0.1247], ["N", 0.3333, 0.5, 0.1247], ["N", 0.5, 0.8333, 0.1247], ["N", 0.5, 0.3333, 0.1247], ["N", 0.6667, 0.6667, 0.1247], ["N", 0.8333, 1.0, 0.1247], ["N", 0.6667, 0.1667, 0.1247], ["N", 0.8333, 0.5, 0.1247], ["N", 0.0, 0.8333, 0.1247], ["N", 1.0, 0.3333, 0.1247], ["Ga", 0.1667, 0.6667, 0.1665], ["Ga", 0.3333, 1.0, 0.1665], ["Ga", 0.1667, 0.1667, 0.1665], ["Ga", 0.3333, 0.5, 0.1665], ["Ga", 0.5, 0.8333, 0.1665], ["Ga", 0.5, 0.3333, 0.1665], ["Ga", 0.6667, 0.6667, 0.1665], ["Ga", 0.8333, 1.0, 0.1665], ["Ga", 0.6667, 0.1667, 0.1665], ["Ga", 0.8333, 0.5, 0.1665], ["Ga", 0.0, 0.8333, 0.1665], ["Ga", 1.0, 0.3333, 0.1665], ["N", 0.0, 0.5, 0.1802], ["N", 0.1667, 0.8333, 0.1802], ["N", 0.0, 0.0, 0.1802], ["N", 0.1667, 0.3333, 0.1802], ["N", 0.3333, 0.6667, 0.1802], ["N", 0.3333, 0.1667, 0.1802], ["N", 0.5, 0.5, 0.1802], ["N", 0.6667, 0.8333, 0.1802], ["N", 0.5, 0.0, 0.1802], ["N", 0.6667, 0.3333, 0.1802], ["N", 0.8333, 0.6667, 0.1802], ["N", 0.8333, 0.1667, 0.1802], ["Ga", 0.0, 0.5, 0.222], ["Ga", 0.1667, 0.8333, 0.222], ["Ga", 0.0, 0.0, 0.222], ["Ga", 0.1667, 0.3333, 0.222], ["Ga", 0.3333, 0.6667, 0.222], ["Ga", 0.3333, 0.1667, 0.222], ["Ga", 0.5, 0.5, 0.222], ["Ga", 0.6667, 0.8333, 0.222], ["Ga", 0.5, 0.0, 0.222], ["Ga", 0.6667, 0.3333, 0.222], ["Ga", 0.8333, 0.6667, 0.222], ["Ga", 0.8333, 0.1667, 0.222], ["N", 0.1667, 0.6667, 0.2357], ["N", 0.3333, 1.0, 0.2357], ["N", 0.1667, 0.1667, 0.2357], ["N", 0.3333, 0.5, 0.2357], ["N", 0.5, 0.8333, 0.2357], ["N", 0.5, 0.3333, 0.2357], ["N", 0.6667, 0.6667, 0.2357], ["N", 0.8333, 1.0, 0.2357], ["N", 0.6667, 0.1667, 0.2357], ["N", 0.8333, 0.5, 0.2357], ["N", 0.0, 0.8333, 0.2357], ["N", 1.0, 0.3333, 0.2357], ["H", 0.3333, 1.0, 0.2575], ["H", 0.1667, 0.1667, 0.2575], ["H", 0.3333, 0.5, 0.2575], ["H", 0.5, 0.8333, 0.2575], ["H", 0.6667, 0.6667, 0.2575], ["H", 0.6667, 0.1667, 0.2575], ["H", 0.8333, 0.5, 0.2575], ["H", 0.0, 0.8333, 0.2575], ["H", 1.0, 0.3333, 0.2575], ["O", 0.6505, 0.5327, 0.7217], ["O", 0.7971, 0.54, 0.8236], ["Si", 0.3215, 0.8766, 0.8909], ["Si", 0.4373, 0.4807, 0.9256], ["Y", 0.4293, 0.6045, 0.7227], ["O", 0.8363, 0.9976, 0.6926], ["Si", 0.1303, 0.3548, 0.7083], ["O", 0.4281, 0.7616, 0.7541], ["N", 0.7354, 0.6239, 0.7736], ["O", 0.9428, 0.3494, 0.9143], ["O", 0.4376, 0.4283, 0.9611], ["N", 0.9041, 0.7776, 0.7213], ["Si", 0.2814, 0.7566, 0.7598], ["Si", 0.0326, 0.088, 0.9352], ["O", 0.5666, 0.3357, 0.7649], ["N", 0.2536, 0.0099, 0.8215], ["O", 0.4893, 0.4945, 0.6394], ["N", 0.3854, 0.6257, 0.8198], ["Y", 0.0348, 0.6784, 0.7067], ["N", 0.992, 0.3165, 0.7769], ["Si", 0.4902, 0.7819, 0.9276], ["O", 0.061, 0.8557, 0.675], ["O", 0.9276, 0.4945, 0.744], ["N", 0.7829, 0.7926, 0.8187], ["Si", 0.6637, 0.0937, 0.9415], ["O", 0.7478, 0.877, 0.874], ["Si", 0.3591, 0.9724, 0.6523], ["O", 0.2634, 0.8334, 0.6336], ["O", 0.6637, 0.7813, 0.6367], ["O", 0.0695, 0.2397, 0.9494], ["Y", 0.706, 0.3691, 0.7262], ["N", 0.161, 0.4959, 0.7275], ["Si", 0.2644, 0.0332, 0.9385], ["Si", 0.5158, 0.3306, 0.9481], ["N", 0.1575, 0.8935, 0.9604], ["O", 0.015, 0.1754, 0.8277], ["O", 0.3346, 0.4067, 0.852], ["O", 1.0, 0.9896, 0.6404], ["Si", 0.3666, 0.4579, 0.8183], ["O", 0.8287, 0.62, 0.6396], ["O", 0.8408, 0.4949, 0.6867], ["Si", 0.8266, 0.1356, 0.699], ["O", 0.3857, 0.198, 0.8657], ["N", 0.6527, 0.9512, 0.9235], ["N", 0.9512, 0.9655, 0.9609], ["N", 0.6811, 0.3276, 0.6409], ["Si", 0.1883, 0.8459, 0.8093], ["Y", 0.9779, 0.5731, 0.8476], ["O", 0.888, 0.7286, 0.8664], ["N", 0.0819, 0.4582, 0.9679], ["O", 0.2051, 0.7305, 0.8301], ["O", 0.7797, 0.1386, 0.8786], ["O", 0.3879, 0.1708, 0.9591], ["O", 0.5123, 0.248, 0.697], ["N", 0.0165, 0.7783, 0.8033], ["O", 0.8232, 0.1822, 0.6382], ["O", 0.4072, 0.9692, 0.8631], ["Si", 0.9861, 0.8366, 0.95], ["O", 0.672, 0.2106, 0.9188], ["N", 0.9539, 0.8164, 0.9152], ["N", 0.1819, 0.1058, 0.9217], ["O", 0.2862, 0.4002, 0.6957], ["Y", 0.5897, 0.3871, 0.8485], ["N", 0.0855, 0.4591, 0.8299], ["O", 0.08, 0.2198, 0.7313], ["O", 0.5249, 0.1037, 0.7379], ["O", 0.9335, 0.0778, 0.908], ["Y", 0.7333, 0.6369, 0.9129], ["Si", 0.9837, 0.325, 0.9464], ["Y", 0.0736, 0.0077, 0.7296], ["O", 0.2035, 0.7882, 0.735], ["O", 0.8241, 0.1625, 0.7337], ["Si", 0.7618, 0.7612, 0.8535], ["O", 0.4237, 0.7449, 0.9599], ["Y", 0.5849, 0.7381, 0.784], ["O", 0.2004, 0.065, 0.7666], ["N", 0.9818, 0.2841, 0.6861], ["N", 0.5146, 0.4559, 0.811], ["N", 0.5397, 0.4071, 0.916], ["O", 0.4641, 0.5237, 0.7627], ["N", 0.6802, 0.1465, 0.6874], ["N", 0.539, 0.6568, 0.9207], ["O", 0.2279, 0.3535, 0.8], ["O", 0.6286, 0.6154, 0.8662], ["O", 0.1164, 0.3167, 0.6365], ["Si", 0.1323, 0.0103, 0.6605], ["O", 0.5273, 0.1845, 0.8242], ["Si", 0.7497, 0.6824, 0.7377], ["Y", 0.412, 0.6107, 0.8734], ["O", 0.8204, 0.1942, 0.9601], ["Si", 0.0679, 0.3193, 0.8102], ["Si", 0.7976, 0.2783, 0.8948], ["O", 0.5282, 0.0445, 0.6365], ["Si", 0.5679, 0.4726, 0.7766], ["N", 0.3786, 0.9626, 0.6865], ["Si", 0.0314, 0.8564, 0.8837], ["Si", 0.0568, 0.4759, 0.7565], ["Si", 0.2207, 0.6027, 0.8135], ["Si", 0.5066, 0.095, 0.7036], ["O", 0.6594, 0.764, 0.7399], ["O", 0.348, 0.9885, 0.9165], ["N", 0.9745, 0.4674, 0.6407], ["N", 0.2952, 0.0889, 0.6416], ["Si", 0.3905, 0.0844, 0.8439], ["O", 0.7973, 0.3963, 0.8744], ["O", 0.5579, 0.6703, 0.6831], ["Y", 0.2026, 0.2128, 0.8777], ["N", 0.1716, 0.6075, 0.7791], ["Y", 0.4105, 0.1164, 0.7773], ["Y", 0.3848, 0.3012, 0.672], ["Y", 0.8206, 0.8115, 0.6749], ["Si", 0.7745, 0.0053, 0.8952], ["Si", 0.8306, 0.4807, 0.6524], ["O", 0.6556, 0.3681, 0.9646], ["O", 0.8597, 0.6831, 0.9617], ["Si", 0.5151, 0.6513, 0.6501], ["O", 0.9335, 0.037, 0.768], ["N", 0.3787, 0.7664, 0.9002], ["Si", 0.8399, 0.6814, 0.8035], ["O", 0.541, 0.0394, 0.9638], ["O", 0.3127, 0.8768, 0.7848], ["O", 0.384, 0.6626, 0.6392], ["O", 0.2985, 0.4258, 0.9067], ["O", 0.0688, 0.9914, 0.8648], ["Si", 0.9887, 0.3254, 0.651], ["Y", 0.0487, 0.0132, 0.8069], ["Si", 0.9499, 0.1789, 0.7549], ["O", 0.1477, 0.8008, 0.8821], ["O", 0.1757, 0.1198, 0.6869], ["Si", 0.6751, 0.1772, 0.6517]]}, "structure_after_r2scan": {"lattice_angstrom": [[9.567, 5.524, 0.0], [-9.567, 5.524, 0.0], [0.0, 0.0, 46.798]], "sites_fractional": [["Ga", 0.9993, 0.4944, 0.6], ["Ga", 0.1768, 0.8283, 0.5995], ["Ga", 0.0021, 0.9967, 0.601], ["Ga", 0.1637, 0.3306, 0.5984], ["Ga", 0.3358, 0.6648, 0.6019], ["Ga", 0.3263, 0.151, 0.6015], ["Ga", 0.4976, 0.4918, 0.5992], ["Ga", 0.6678, 0.8251, 0.5987], ["Ga", 0.5026, 0.9984, 0.596], ["Ga", 0.6675, 0.3307, 0.6002], ["Ga", 0.8341, 0.6583, 0.6004], ["Ga", 0.8338, 0.1641, 0.5968], ["N", 0.1681, 0.6582, 0.5862], ["N", 0.3361, 0.9972, 0.5839], ["N", 0.1669, 0.1629, 0.5866], ["N", 0.3329, 0.4962, 0.586], ["N", 0.5028, 0.8307, 0.586], ["N", 0.4951, 0.3228, 0.5875], ["N", 0.6678, 0.6579, 0.5854], ["N", 0.8345, 0.9952, 0.5867], ["N", 0.6689, 0.1658, 0.5845], ["N", 0.8334, 0.4951, 0.5851], ["N", 0.0043, 0.8287, 0.5879], ["N", 0.998, 0.3292, 0.5842], ["Ga", 0.167, 0.6651, 0.5446], ["Ga", 0.3332, 0.0003, 0.5433], ["Ga", 0.1672, 0.1663, 0.5447], ["Ga", 0.3332, 0.5, 0.5445], ["Ga", 0.4997, 0.8322, 0.5441], ["Ga", 0.499, 0.3314, 0.545], ["Ga", 0.6671, 0.6648, 0.5441], ["Ga", 0.8338, 0.9992, 0.5442], ["Ga", 0.6672, 0.1676, 0.5433], ["Ga", 0.8335, 0.4995, 0.5442], ["Ga", 0.0006, 0.8323, 0.5451], ["Ga", 0.0001, 0.3339, 0.5434], ["N", 0.0, 0.5, 0.5304], ["N", 0.1667, 0.8333, 0.5304], ["N", 0.0, 0.0, 0.5304], ["N", 0.1667, 0.3333, 0.5304], ["N", 0.3333, 0.6667, 0.5304], ["N", 0.3333, 0.1667, 0.5304], ["N", 0.5, 0.5, 0.5304], ["N", 0.6667, 0.8333, 0.5304], ["N", 0.5, 0.0, 0.5304], ["N", 0.6667, 0.3333, 0.5304], ["N", 0.8333, 0.6667, 0.5304], ["N", 0.8333, 0.1667, 0.5304], ["Ga", 0.0, 0.5, 0.4886], ["Ga", 0.1667, 0.8333, 0.4886], ["Ga", 0.0, 0.0, 0.4886], ["Ga", 0.1667, 0.3333, 0.4886], ["Ga", 0.3333, 0.6667, 0.4886], ["Ga", 0.3333, 0.1667, 0.4886], ["Ga", 0.5, 0.5, 0.4886], ["Ga", 0.6667, 0.8333, 0.4886], ["Ga", 0.5, 0.0, 0.4886], ["Ga", 0.6667, 0.3333, 0.4886], ["Ga", 0.8333, 0.6667, 0.4886], ["Ga", 0.8333, 0.1667, 0.4886], ["N", 0.1667, 0.6667, 0.4749], ["N", 0.3333, 1.0, 0.4749], ["N", 0.1667, 0.1667, 0.4749], ["N", 0.3333, 0.5, 0.4749], ["N", 0.5, 0.8333, 0.4749], ["N", 0.5, 0.3333, 0.4749], ["N", 0.6667, 0.6667, 0.4749], ["N", 0.8333, 1.0, 0.4749], ["N", 0.6667, 0.1667, 0.4749], ["N", 0.8333, 0.5, 0.4749], ["N", 0.0, 0.8333, 0.4749], ["N", 1.0, 0.3333, 0.4749], ["Ga", 0.1667, 0.6667, 0.4331], ["Ga", 0.3333, 1.0, 0.4331], ["Ga", 0.1667, 0.1667, 0.4331], ["Ga", 0.3333, 0.5, 0.4331], ["Ga", 0.5, 0.8333, 0.4331], ["Ga", 0.5, 0.3333, 0.4331], ["Ga", 0.6667, 0.6667, 0.4331], ["Ga", 0.8333, 1.0, 0.4331], ["Ga", 0.6667, 0.1667, 0.4331], ["Ga", 0.8333, 0.5, 0.4331], ["Ga", 0.0, 0.8333, 0.4331], ["Ga", 1.0, 0.3333, 0.4331], ["N", 0.0, 0.5, 0.4194], ["N", 0.1667, 0.8333, 0.4194], ["N", 0.0, 0.0, 0.4194], ["N", 0.1667, 0.3333, 0.4194], ["N", 0.3333, 0.6667, 0.4194], ["N", 0.3333, 0.1667, 0.4194], ["N", 0.5, 0.5, 0.4194], ["N", 0.6667, 0.8333, 0.4194], ["N", 0.5, 0.0, 0.4194], ["N", 0.6667, 0.3333, 0.4194], ["N", 0.8333, 0.6667, 0.4194], ["N", 0.8333, 0.1667, 0.4194], ["Ga", 0.0, 0.5, 0.3776], ["Ga", 0.1667, 0.8333, 0.3776], ["Ga", 0.0, 0.0, 0.3776], ["Ga", 0.1667, 0.3333, 0.3776], ["Ga", 0.3333, 0.6667, 0.3776], ["Ga", 0.3333, 0.1667, 0.3776], ["Ga", 0.5, 0.5, 0.3776], ["Ga", 0.6667, 0.8333, 0.3776], ["Ga", 0.5, 0.0, 0.3776], ["Ga", 0.6667, 0.3333, 0.3776], ["Ga", 0.8333, 0.6667, 0.3776], ["Ga", 0.8333, 0.1667, 0.3776], ["N", 0.1667, 0.6667, 0.3639], ["N", 0.3333, 1.0, 0.3639], ["N", 0.1667, 0.1667, 0.3639], ["N", 0.3333, 0.5, 0.3639], ["N", 0.5, 0.8333, 0.3639], ["N", 0.5, 0.3333, 0.3639], ["N", 0.6667, 0.6667, 0.3639], ["N", 0.8333, 1.0, 0.3639], ["N", 0.6667, 0.1667, 0.3639], ["N", 0.8333, 0.5, 0.3639], ["N", 0.0, 0.8333, 0.3639], ["N", 1.0, 0.3333, 0.3639], ["H", 0.3333, 1.0, 0.3421], ["H", 0.1667, 0.1667, 0.3421], ["H", 0.3333, 0.5, 0.3421], ["H", 0.5, 0.8333, 0.3421], ["H", 0.6667, 0.6667, 0.3421], ["H", 0.6667, 0.1667, 0.3421], ["H", 0.8333, 0.5, 0.3421], ["H", 0.0, 0.8333, 0.3421], ["H", 1.0, 0.3333, 0.3421], ["Ga", 0.0084, 0.5038, 0.9993], ["Ga", 0.1684, 0.8451, 0.9986], ["Ga", 0.9968, 0.0039, 0.9993], ["Ga", 0.1528, 0.353, 0.9956], ["Ga", 0.34, 0.6808, 0.9951], ["Ga", 0.3337, 0.1703, 0.0008], ["Ga", 0.4885, 0.4965, 0.0002], ["Ga", 0.6625, 0.8351, 0.0045], ["Ga", 0.5039, 0.0085, 0.0016], ["Ga", 0.6689, 0.3412, 0.0026], ["Ga", 0.8367, 0.6692, 0.0007], ["Ga", 0.8289, 0.1721, 0.0024], ["N", 0.1739, 0.6792, 0.0118], ["N", 0.3362, 0.0065, 0.014], ["N", 0.1668, 0.1783, 0.0104], ["N", 0.3285, 0.5085, 0.0114], ["N", 0.5002, 0.8402, 0.0148], ["N", 0.4973, 0.3374, 0.0148], ["N", 0.662, 0.665, 0.0118], ["N", 0.8286, 0.0034, 0.0138], ["N", 0.6667, 0.1748, 0.0155], ["N", 0.8406, 0.5055, 0.0138], ["N", 0.9989, 0.8388, 0.0148], ["N", 0.9918, 0.3298, 0.0167], ["Ga", 0.1685, 0.6691, 0.054], ["Ga", 0.333, 0.0002, 0.0555], ["Ga", 0.1666, 0.1694, 0.0538], ["Ga", 0.3309, 0.501, 0.0541], ["Ga", 0.4981, 0.8334, 0.056], ["Ga", 0.4991, 0.3332, 0.0561], ["Ga", 0.6662, 0.6653, 0.0555], ["Ga", 0.8341, 0.0016, 0.056], ["Ga", 0.667, 0.1676, 0.0564], ["Ga", 0.8359, 0.5008, 0.0554], ["Ga", 0.0008, 0.8343, 0.0555], ["Ga", 0.9998, 0.3329, 0.0566], ["N", 0.0, 0.5, 0.0692], ["N", 0.1667, 0.8333, 0.0692], ["N", 0.0, 0.0, 0.0692], ["N", 0.1667, 0.3333, 0.0692], ["N", 0.3333, 0.6667, 0.0692], ["N", 0.3333, 0.1667, 0.0692], ["N", 0.5, 0.5, 0.0692], ["N", 0.6667, 0.8333, 0.0692], ["N", 0.5, 0.0, 0.0692], ["N", 0.6667, 0.3333, 0.0692], ["N", 0.8333, 0.6667, 0.0692], ["N", 0.8333, 0.1667, 0.0692], ["Ga", 0.0, 0.5, 0.111], ["Ga", 0.1667, 0.8333, 0.111], ["Ga", 0.0, 0.0, 0.111], ["Ga", 0.1667, 0.3333, 0.111], ["Ga", 0.3333, 0.6667, 0.111], ["Ga", 0.3333, 0.1667, 0.111], ["Ga", 0.5, 0.5, 0.111], ["Ga", 0.6667, 0.8333, 0.111], ["Ga", 0.5, 0.0, 0.111], ["Ga", 0.6667, 0.3333, 0.111], ["Ga", 0.8333, 0.6667, 0.111], ["Ga", 0.8333, 0.1667, 0.111], ["N", 0.1667, 0.6667, 0.1247], ["N", 0.3333, 1.0, 0.1247], ["N", 0.1667, 0.1667, 0.1247], ["N", 0.3333, 0.5, 0.1247], ["N", 0.5, 0.8333, 0.1247], ["N", 0.5, 0.3333, 0.1247], ["N", 0.6667, 0.6667, 0.1247], ["N", 0.8333, 1.0, 0.1247], ["N", 0.6667, 0.1667, 0.1247], ["N", 0.8333, 0.5, 0.1247], ["N", 0.0, 0.8333, 0.1247], ["N", 1.0, 0.3333, 0.1247], ["Ga", 0.1667, 0.6667, 0.1665], ["Ga", 0.3333, 1.0, 0.1665], ["Ga", 0.1667, 0.1667, 0.1665], ["Ga", 0.3333, 0.5, 0.1665], ["Ga", 0.5, 0.8333, 0.1665], ["Ga", 0.5, 0.3333, 0.1665], ["Ga", 0.6667, 0.6667, 0.1665], ["Ga", 0.8333, 1.0, 0.1665], ["Ga", 0.6667, 0.1667, 0.1665], ["Ga", 0.8333, 0.5, 0.1665], ["Ga", 0.0, 0.8333, 0.1665], ["Ga", 1.0, 0.3333, 0.1665], ["N", 0.0, 0.5, 0.1802], ["N", 0.1667, 0.8333, 0.1802], ["N", 0.0, 0.0, 0.1802], ["N", 0.1667, 0.3333, 0.1802], ["N", 0.3333, 0.6667, 0.1802], ["N", 0.3333, 0.1667, 0.1802], ["N", 0.5, 0.5, 0.1802], ["N", 0.6667, 0.8333, 0.1802], ["N", 0.5, 0.0, 0.1802], ["N", 0.6667, 0.3333, 0.1802], ["N", 0.8333, 0.6667, 0.1802], ["N", 0.8333, 0.1667, 0.1802], ["Ga", 0.0, 0.5, 0.222], ["Ga", 0.1667, 0.8333, 0.222], ["Ga", 0.0, 0.0, 0.222], ["Ga", 0.1667, 0.3333, 0.222], ["Ga", 0.3333, 0.6667, 0.222], ["Ga", 0.3333, 0.1667, 0.222], ["Ga", 0.5, 0.5, 0.222], ["Ga", 0.6667, 0.8333, 0.222], ["Ga", 0.5, 0.0, 0.222], ["Ga", 0.6667, 0.3333, 0.222], ["Ga", 0.8333, 0.6667, 0.222], ["Ga", 0.8333, 0.1667, 0.222], ["N", 0.1667, 0.6667, 0.2357], ["N", 0.3333, 1.0, 0.2357], ["N", 0.1667, 0.1667, 0.2357], ["N", 0.3333, 0.5, 0.2357], ["N", 0.5, 0.8333, 0.2357], ["N", 0.5, 0.3333, 0.2357], ["N", 0.6667, 0.6667, 0.2357], ["N", 0.8333, 1.0, 0.2357], ["N", 0.6667, 0.1667, 0.2357], ["N", 0.8333, 0.5, 0.2357], ["N", 0.0, 0.8333, 0.2357], ["N", 1.0, 0.3333, 0.2357], ["H", 0.3333, 1.0, 0.2575], ["H", 0.1667, 0.1667, 0.2575], ["H", 0.3333, 0.5, 0.2575], ["H", 0.5, 0.8333, 0.2575], ["H", 0.6667, 0.6667, 0.2575], ["H", 0.6667, 0.1667, 0.2575], ["H", 0.8333, 0.5, 0.2575], ["H", 0.0, 0.8333, 0.2575], ["H", 1.0, 0.3333, 0.2575], ["O", 0.6538, 0.5355, 0.7206], ["O", 0.7954, 0.5363, 0.8231], ["Si", 0.3256, 0.876, 0.8913], ["Si", 0.4417, 0.4818, 0.9254], ["Y", 0.4306, 0.6072, 0.7232], ["O", 0.839, 0.0, 0.6928], ["Si", 0.1313, 0.3578, 0.7088], ["O", 0.4311, 0.7632, 0.7547], ["N", 0.736, 0.6224, 0.7734], ["O", 0.945, 0.3469, 0.9142], ["O", 0.4411, 0.4285, 0.9612], ["N", 0.9064, 0.7792, 0.7218], ["Si", 0.284, 0.7576, 0.7603], ["Si", 0.0354, 0.0882, 0.9354], ["O", 0.5645, 0.3358, 0.7638], ["N", 0.2544, 0.0075, 0.822], ["O", 0.491, 0.4965, 0.6395], ["N", 0.3897, 0.6255, 0.8201], ["Y", 0.0364, 0.6789, 0.7081], ["N", 0.9939, 0.3172, 0.7774], ["Si", 0.4971, 0.7809, 0.9276], ["O", 0.0633, 0.8601, 0.6757], ["O", 0.9291, 0.4963, 0.7448], ["N", 0.7869, 0.7929, 0.8183], ["Si", 0.6663, 0.0921, 0.9413], ["O", 0.7511, 0.8768, 0.8739], ["Si", 0.361, 0.9755, 0.6526], ["O", 0.2665, 0.8375, 0.6335], ["O", 0.6655, 0.7824, 0.637], ["O", 0.0722, 0.2396, 0.9501], ["Y", 0.7084, 0.3715, 0.7265], ["N", 0.161, 0.4981, 0.7278], ["Si", 0.2662, 0.032, 0.9384], ["Si", 0.5176, 0.3297, 0.9478], ["N", 0.1587, 0.8925, 0.9603], ["O", 0.0204, 0.1751, 0.828], ["O", 0.3393, 0.4064, 0.8521], ["O", 0.0027, 0.9922, 0.6404], ["Si", 0.3696, 0.4573, 0.8182], ["O", 0.8323, 0.6222, 0.6396], ["O", 0.8449, 0.4959, 0.6869], ["Si", 0.8287, 0.1375, 0.6994], ["O", 0.3876, 0.1955, 0.8659], ["N", 0.6578, 0.9511, 0.9236], ["N", 0.9518, 0.9634, 0.9607], ["N", 0.6842, 0.33, 0.6411], ["Si", 0.1903, 0.8438, 0.8098], ["Y", 0.9782, 0.5723, 0.8463], ["O", 0.8903, 0.7273, 0.8662], ["N", 0.0835, 0.4596, 0.9676], ["O", 0.2086, 0.7295, 0.8306], ["O", 0.7823, 0.1376, 0.8785], ["O", 0.3898, 0.1699, 0.9594], ["O", 0.5136, 0.2468, 0.6974], ["N", 0.0178, 0.7729, 0.8039], ["O", 0.8246, 0.1839, 0.6383], ["O", 0.4112, 0.968, 0.8635], ["Si", 0.9867, 0.8341, 0.9496], ["O", 0.6744, 0.2092, 0.9189], ["N", 0.9543, 0.8124, 0.915], ["N", 0.184, 0.1052, 0.9222], ["O", 0.2869, 0.4038, 0.6958], ["Y", 0.5894, 0.3838, 0.8477], ["N", 0.0892, 0.459, 0.8302], ["O", 0.0817, 0.2224, 0.7314], ["O", 0.5254, 0.1002, 0.7384], ["O", 0.9368, 0.0787, 0.9082], ["Y", 0.737, 0.6301, 0.9105], ["Si", 0.9866, 0.3253, 0.9462], ["Y", 0.0754, 0.0097, 0.7299], ["O", 0.208, 0.7903, 0.7352], ["O", 0.8259, 0.1633, 0.7341], ["Si", 0.7652, 0.7618, 0.8531], ["O", 0.4378, 0.7435, 0.9608], ["Y", 0.5893, 0.7433, 0.7838], ["O", 0.2016, 0.0635, 0.7668], ["N", 0.9827, 0.286, 0.6863], ["N", 0.5136, 0.4495, 0.8106], ["N", 0.5401, 0.4047, 0.9158], ["O", 0.4655, 0.5256, 0.7627], ["N", 0.6819, 0.146, 0.6875], ["N", 0.546, 0.6569, 0.9202], ["O", 0.2305, 0.3544, 0.8001], ["O", 0.6317, 0.6154, 0.8655], ["O", 0.1174, 0.3182, 0.6364], ["Si", 0.134, 0.0138, 0.661], ["O", 0.5286, 0.1812, 0.8242], ["Si", 0.7508, 0.6827, 0.7377], ["Y", 0.4143, 0.6105, 0.873], ["O", 0.8232, 0.1941, 0.9602], ["Si", 0.0708, 0.3192, 0.8106], ["Si", 0.7995, 0.2771, 0.8947], ["O", 0.5303, 0.048, 0.6365], ["Si", 0.5677, 0.4724, 0.7764], ["N", 0.3812, 0.963, 0.6866], ["Si", 0.0347, 0.8547, 0.8836], ["Si", 0.0585, 0.4769, 0.7572], ["Si", 0.2246, 0.6023, 0.814], ["Si", 0.5083, 0.0938, 0.7042], ["O", 0.6615, 0.765, 0.7396], ["O", 0.3521, 0.9894, 0.9168], ["N", 0.9768, 0.4687, 0.6405], ["N", 0.297, 0.0916, 0.642], ["Si", 0.3921, 0.0816, 0.8442], ["O", 0.7995, 0.397, 0.8751], ["O", 0.5578, 0.6713, 0.6833], ["Y", 0.2062, 0.2126, 0.8774], ["N", 0.1748, 0.6086, 0.7795], ["Y", 0.4123, 0.1172, 0.7777], ["Y", 0.3877, 0.3048, 0.6735], ["Y", 0.8209, 0.8119, 0.6763], ["Si", 0.7782, 0.0046, 0.8953], ["Si", 0.8342, 0.483, 0.6527], ["O", 0.6569, 0.3662, 0.9645], ["O", 0.8628, 0.681, 0.9618], ["Si", 0.5165, 0.653, 0.6504], ["O", 0.9358, 0.0377, 0.768], ["N", 0.3826, 0.766, 0.9011], ["Si", 0.8408, 0.6792, 0.8033], ["O", 0.5445, 0.0377, 0.9639], ["O", 0.3145, 0.8771, 0.7852], ["O", 0.3857, 0.6645, 0.6391], ["O", 0.3012, 0.4269, 0.9072], ["O", 0.071, 0.9907, 0.8654], ["Si", 0.9907, 0.3272, 0.6513], ["Y", 0.0487, 0.0106, 0.8069], ["Si", 0.9521, 0.1804, 0.7553], ["O", 0.1523, 0.8015, 0.8826], ["O", 0.178, 0.1242, 0.6872], ["Si", 0.6767, 0.1793, 0.6522]]}, "definitions": "The barrier for holes is the channel's valence edge less the insulator's, and that for electrons is the insulator's conduction edge less the channel's. By our own rule, the glass's valence edge passes over one filled level for every 20 anions, which in oxides usually puts it 0.2 to 0.7 eV under the highest, and with nitrogen can put it further. Its conduction edge passes over up to as many empty levels that are spread over fewer than ten atoms.", "run_times": ["r²SCAN and HSE06 on the channel's crystal (4 atoms): 11 s on 16 vCPUs (Intel Xeon).", "melt, quench and vibrations of the glass with PET-MAD, 6 runs (115 atoms): 2,592 to 3,062 s each on 4 vCPUs (AMD EPYC).", "r²SCAN relaxation of the glass in the DFT code, 6 runs (115 atoms): 196 to 542 s each on 16 vCPUs (Intel Xeon).", "levels of the glass in the DFT code, once with HSE06 and twice with dielectric-dependent PBE0, 6 runs (115 atoms): 278 to 469 s each on 16 vCPUs (Intel Xeon).", "melt and quench of the insulator on the channel with PET-MAD, 10 runs (298 atoms): 813 to 1,959 s each on 16 vCPUs (AMD EPYC, Intel Xeon).", "r²SCAN relaxation of the stack in the DFT code, 10 runs (388 atoms): 328 to 979 s each on 16 vCPUs (Intel Xeon)."]}